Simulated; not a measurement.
{"step": "Hf(NH2)Br2* → Hf(NH)Br2* + H*", "face": "HfN(100)", "about": "Part of a network of reactions for the thermal atomic layer deposition of HfN on itself. The slab was cut from the crystal at rev-vdW-DF2's lattice (a = 4.529 Å), and is 6.9 Å thick, with its lowest 50% of atoms held and Hf and N outermost. In rev-vdW-DF2 it had the lowest surface energy of 6 endings with the film's own formula, of 6 low-index faces that aren't polar, each in its smallest cell. In rev-vdW-DF2's tests of this slab with Cl, CO and an adatom, a finer k-mesh than the energies' moved an energy of adsorption by up to 0.02 eV (1.1%), a wider cell (where the site was the same) by 0.01 eV (0.6%), and more held layers by 0.07 eV (3.0%), where the percentages are of those energies' mean size. Its low work function can bring the program's warning of density in the vacuum, but 7.5 Å more vacuum moved the energies of NH₃, NH₂ and Br by at most 0.001 eV (0.1% of their binding). Vibrations are taken on a rigid slab, so by the reduced mass the stretch of a bond to one of its N, other than H's, can be a quarter or more too low.", "method": "Plane-wave PAW DFT in our DFT code. rev-vdW-DF2 made the structures and vibrations, from starts that learned potentials proposed, and r²SCAN+rVV10, optB88-vdW and RPBE are single points on those structures. optB88-vdW is close kin to rev-vdW-DF2, so their agreement shows little, and RPBE has no dispersion, so it binds large fragments too weakly. A star marks what is adsorbed. Each fragment is alone in its cell on a clean face, where a film that grows is crowded and rough. Energies are electronic, with no zero-point energy unless they say so. The slab is Hf40N40, with its lowest 40 atoms held, in a cell of 1.03 nm² by 25 Å, with a dipole correction. Its k-mesh is 2×2 shifted for structures and 3×3 for energies, which are extrapolated from a Gaussian smearing of 0.2 eV. Each energy had a search for lower electronic states. rev-vdW-DF2's also tested for a magnet, and the other methods have spin only where it found one. Wavenumbers are with the slab held still, so by the reduced mass the stretch of a bond to one of its atoms is too low, by up to about half where that atom is much the lighter. Reactants and products are each at their lowest found, and apart, from runs that aren't among those timed here. Atoms count as bonded within 1.22 times the sum of their covalent radii plus 0.1 Å, and hollows of different stacking aren't told apart.", "search": "The learned potential PET-MAD began 18 scans and 40 guesses with the bonds half made, and refined the lowest, which it also tried at 24 other places. Another learned potential climbed from 32 copies of the lowest tops. DFT tried 1 of the lowest paths, and a lower one may exist. Moves between sites and conformers are taken to be faster than the step. One calculator jumped between all these structures, which is the likely cause of any warning on its trajectory's energy.", "known_errors": ["Against 15 barriers of small molecules on Ru, Rh, Ir and NiAl, derived from measurements (three are those of functionals that match molecular beams, one of them RPBE), the mean absolute error was 0.41 eV (46% of the mean size) in rev-vdW-DF2, 0.50 (55%) in r²SCAN+rVV10, 0.35 (39%) in optB88-vdW and 0.16 (18%) in RPBE. On average rev-vdW-DF2 put the 7 from the gas 0.56 eV (77%) too low, the 5 splittings on the surface 0.29 eV (31%) too low and the 3 recombinations 0.28 eV (22%) too high. In rev-vdW-DF2, 29 differences between them of over 0.2 eV (0.87 on average) were 58% off, and 86% had the right sign. So rev-vdW-DF2 missed our pass mark (0.2 eV and 25%, with differences under 50% off and 85% right in sign). RPBE met it. Trends between faces are barely tested. No measured case had a halogen, a precursor or a large ligand, or was on Mo or a silicide.", "In all 26 whole reactions that were checked against tabulated enthalpies (of metal halides, carbonyls and RuO₄), all four methods put the way from the gaseous precursor to the film too far uphill, by a mean 1.6 to 1.9 eV a molecule (47% to 57% of the mean size). Their spread doesn't show this error, and how it's shared among the steps is unknown.", "A random 162 steps were searched again on PET-MAD alone, about three times as hard and from another seed. In rev-vdW-DF2 its top was over 0.1 eV lower (about 14% of a typical barrier) in 24, and that much higher in 11. Only 10 of the lower ones were converged saddles that lead to the products, and those were at most 0.5 eV lower.", "As a test of the program alone, VASP made r²SCAN+rVV10 single points on the same structures for 1099 steps of smaller fragments without spin. Its barriers differed from our DFT code's by a mean 0.004 eV (0.6% of their mean size), and by at most 0.03."], "outcome": "The top is a saddle that was converged on DFT's forces, with a negative curvature along its mode. DFT relaxations from its two sides gave the structures before and after it. Those could stop at 0.05 eV/Å, so either may be a shelf and no true minimum.", "top_above_the_reactants_eV": {"rev-vdW-DF2": 0.64, "r²SCAN+rVV10": 0.67, "optB88-vdW": 0.66, "RPBE": 0.68, "range": "0.04 eV, 6% of their mean size (0.03 eV without RPBE)"}, "reaction_energy_eV": {"rev-vdW-DF2": -0.36, "r²SCAN+rVV10": -0.46, "optB88-vdW": -0.47, "RPBE": -0.45, "range": "0.11 eV, 25% of their mean size (0.11 eV without RPBE)", "signs": "agree"}, "rates": {"about": "By transition-state theory, at kT/h over the highest in free energy of the top and the two sides, with no tunnelling, diffusion or count of equivalent paths. Where two fragments meet, a constant is per site, and is to be multiplied by both coverages. The adsorbate's atoms vibrate harmonically on a rigid slab, with imaginary modes and those under 50 cm⁻¹ raised to that, which understates the entropy of what is loosely bound.", "°C": [200, 300, 400], "forward": {"rev-vdW-DF2_zero_point_change_to_the_top_eV": -0.17, "rev-vdW-DF2_prefactor_over_the_top_at_300_°C_per_s": "4.8e+12", "log10_rate_constant_per_s": {"rev-vdW-DF2": [7.6, 8.5, 9.2], "r²SCAN+rVV10": [7.2, 8.2, 8.9], "optB88-vdW": [7.4, 8.4, 9.0], "RPBE": [7.1, 8.1, 8.9], "range": [0.5, 0.4, 0.3], "range_without_RPBE": [0.4, 0.3, 0.3]}}, "backward": {"rev-vdW-DF2_zero_point_change_to_the_top_eV": 0.01, "rev-vdW-DF2_prefactor_over_the_top_at_300_°C_per_s": "3.8e+12", "log10_rate_constant_per_s": {"rev-vdW-DF2": [1.8, 3.7, 5.0], "r²SCAN+rVV10": [0.3, 2.5, 4.0], "optB88-vdW": [0.4, 2.5, 4.0], "RPBE": [0.3, 2.4, 3.9], "range": [1.5, 1.3, 1.1], "range_without_RPBE": [1.5, 1.2, 1.0]}}}, "in_rev-vdW-DF2": {"apart": {"Hf(NH2)Br2*": "Hf to 4 Hf and 1 N; Br to 1 Hf (×2); N to 1 Hf", "Hf(NH)Br2*": "Hf to 4 Hf and 1 N; Br to 1 Hf (×2); N to 1 Hf", "H*": "H to 1 Hf"}, "along_the_path": {"before": {"eV_against_the_top_on_the_structures_mesh": -0.62, "parting_N4–H5_Å": 1.03, "bonded": "Hf to 4 Hf and 1 N; Br to 1 Hf (×2); N to 1 Hf"}, "top": {"eV_against_the_top_on_the_structures_mesh": 0.0, "parting_N4–H5_Å": 1.33, "bonded": "Hf to 4 Hf and 1 N; Br to 1 Hf (×2); N to 1 Hf"}, "after": {"eV_against_the_top_on_the_structures_mesh": -2.05, "parting_N4–H5_Å": 2.88, "bonded": "Hf to 4 Hf and 1 N; Br to 1 Hf (×2); N to 1 Hf; H to 1 Hf"}}, "at_the_top": {"bonds_to_the_slab_Å": {"Hf1–N(s)": [2.08], "Hf1–Hf(s)": [3.11, 3.14, 3.2, 3.21], "Br2–Hf(s)": [2.81], "Br3–Hf(s)": [2.78], "N4–Hf(s)": [2.25]}, "own_bonds_Å": {"Hf1–Br2": 2.69, "Hf1–Br3": 2.77, "Hf1–N4": 2.01, "Hf1–H5": 2.01, "N4–H5": 1.33, "N4–H6": 1.02}, "bader_charge_e": -0.78, "bader_charges_e": {"Hf1": 1.63, "Br2": -0.69, "Br3": -0.69, "N4": -1.32, "H5": -0.06, "H6": 0.37}, "work_function_eV": {"clean": 2.87, "with_it": 3.51}, "d_band_centre_of_the_bonded_atoms_when_clean_eV": 1.44, "largest_move_of_a_slab_atom_Å": 0.17, "wavenumbers_cm-1": "1297i 44 54 70 80 98 110 145 154 187 200 352 518 621 685 901 1514 3429", "structure_Å": "Hf1 0.00 0.00 2.11; Br2 -1.05 -2.40 2.75; Br3 -2.49 1.04 2.73; N4 1.21 1.61 2.21; H5 1.95 0.50 2.09; H6 1.70 2.20 2.89; Hf(s) -1.09 -2.12 -0.04; Hf(s) 1.00 2.07 0.01; Hf(s) -2.15 1.01 -0.03; Hf(s) 2.05 -1.09 -0.01; N(s) -0.06 -0.02 0.03"}}, "run_times": ["a search for a fragment's poses with the learned potential PET-MAD (86 atoms): 499 s on 16 vCPUs (Intel Xeon).", "a search for a step's saddles with the learned potential PET-MAD (86 atoms): 538 s on 16 vCPUs (Intel Xeon).", "rev-vdW-DF2 search for a saddle and its ends in our DFT code, with the learned potential PET-MAD choosing the steps (86 atoms): 704 s on 16 vCPUs (AMD EPYC).", "rev-vdW-DF2 relaxation of a slab in our DFT code (80 atoms): 41 s on 16 vCPUs (AMD EPYC).", "rev-vdW-DF2 single point on a slab in our DFT code, with a search for lower electronic states, 3 runs (80 to 86 atoms): 50 to 883 s each on 16 vCPUs (AMD EPYC, Intel Xeon).", "r²SCAN+rVV10 single point on a slab in our DFT code, with a search for lower electronic states, 2 runs (80 to 86 atoms): 185 to 350 s each on 16 vCPUs (AMD EPYC, Intel Xeon).", "optB88-vdW single point on a slab in our DFT code, with a search for lower electronic states, 2 runs (80 to 86 atoms): 68 to 281 s each on 16 vCPUs (AMD EPYC, Intel Xeon).", "RPBE single point on a slab in our DFT code, with a search for lower electronic states, 2 runs (80 to 86 atoms): 51 to 60 s each on 16 vCPUs (AMD EPYC).", "searches for saddles and their ends with a learned potential, and not DFT (86 atoms): 16 s on one shared H100.", "rev-vdW-DF2 force constants of an adsorbate by finite differences in our DFT code (86 atoms): 786 s on 16 vCPUs (AMD EPYC)."]}